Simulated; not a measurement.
{"formula": "Nb2GaC", "space_group": "P6_3/mmc", "property": "lattice thermal conductivity", "of": {"temperature_K": 600}, "method": {"name": "the phonons' Boltzmann equation with three-phonon, four-phonon and isotope scattering but none by electrons, and wave-like tunnelling between branches, on forces from r²SCAN", "program": "The DFT code, phono3py 4.13 and FourPhonon 1.3, with our own scripts for the force constants", "known_error": "In our test on six metals, against the lattice's part in published calculations that have the electrons' scattering, three came within 15% and three were about 2 to 4 times too high, and four carbides and nitrides that we checked for their high values were 4 to 9 times too high."}, "notes": ["The crystal is taken as perfectly ordered, and any mixing of its elements on one kind of site, as in a solid solution, would usually lower the conductivity, and greatly if their masses differ widely.", "The conductivity is a mean over directions, for the perfect lattice as it is at 0 K, whether or not that survives to this temperature.", "The force constants were fitted to the forces in 78 randomly displaced supercells, without the long-range forces of Born charges, which need a gap.", "In r²SCAN the crystal has no gap, or one of under 0.1 eV. Heat that electrons carry, which is most of a good metal's, is left out, and so is their scattering of phonons. In our test, InAs, InSb and black phosphorus, whose calculated gaps are under 0.1 eV, came within 13% of their measured conductivities. Cu, TiC and θ-TaN came within 15% of the lattice's part in published calculations that have that scattering, but W was 4 times as high. Al was about 2 to 3.5 times as high as published even without it.", "The strongest bonds set the cubic forces' share, which says little of a loosely held atom.", "The carriers' medians are weighted by the heat that each mode carries, and that of the free path needn't be the product of the other two. These medians follow whichever modes still carry the heat, so more scattering can raise them.", "Branches are counted from the lowest at each wavevector.", "The phonons' mesh has 1,445 wavevectors, and a listed mode's share of the heat is that of all its equivalent wavevectors together. The modes nearest Γ also stand for the longer waves that the mesh misses, so their shares, and those of the lowest frequencies, depend on the mesh.", "Tunnelling between branches is in the conductivity, and is left out of the shares of the heat and of the medians. Tunnelling isn't calculated again for any figure in grains, with one isotope or without four-phonon scattering.", "The grains' walls are taken to scatter every phonon.", "The heat capacity and the diffusivity too are the vibrations' alone.", "The supercells' electrons are smeared by 0.2 eV, which weakens any anomaly that comes from the Fermi surface.", "Wavevectors q are in the reciprocal axes of the conventional cell."], "structure": {"cell": {"a": 3.139, "c": 13.551}, "sites": [["Nb", "4f", "1/3", "2/3", 0.59], ["Ga", "2c", "1/3", "2/3", 0.25], ["C", "2a", 0, 0, 0]], "relaxed_in": "r²SCAN", "starting_structure": "a calculated one from the Materials Project"}, "values": {"conductivity_W_per_m_K": 7.7, "conductivity_by_axis_W_per_m_K": {"a": 8.6, "b": 8.6, "c": 6.1}, "isotopically_pure_conductivity_W_per_m_K": 7.8, "conductivity_in_100_nm_grains_W_per_m_K": 5.3, "lattice_thermal_diffusivity_mm2_per_s": 2.9, "isochoric_heat_capacity_MJ_per_m3_K": 2.71, "heat_carriers": {"median_free_path_nm": 15, "median_speed_km_per_s": 3.0, "median_lifetime_ps": 5.5, "percent_of_heat_capacity_that_carries_half_the_heat": 1.6}, "frequency_below_which_heat_is_carried_cm-1": {"50%": 84, "90%": 213}, "percent_of_heat_by_frequency_cm-1": {"0 to 50": 29, "50 to 75": 16, "75 to 100": 8, "100 to 125": 6, "125 to 150": 9, "150 to 175": 10, "175 to 200": 7, "200 to 225": 9, "225 to 250": 5, "over 250": 1}, "percent_of_heat_by_branch": {"1": 16, "2": 11, "3": 21, "4": 4, "5": 7, "6": 5, "7 to 24": 35}, "modes_that_carry_the_most_heat": [{"branch": 3, "at": "q = (1/17, 0, 0)", "equivalent_wavevectors": 6, "frequency_cm-1": 45, "speed_km_per_s": 5.9, "lifetime_ps": 64, "percent_of_heat": 8.9}, {"branch": 3, "at": "q = (1/17, 0, 1/5)", "equivalent_wavevectors": 12, "frequency_cm-1": 58, "speed_km_per_s": 6.3, "lifetime_ps": 17, "percent_of_heat": 4.3}, {"branch": 1, "at": "q = (1/17, 0, 1/5)", "equivalent_wavevectors": 12, "frequency_cm-1": 30, "speed_km_per_s": 3.5, "lifetime_ps": 52, "percent_of_heat": 4.0}, {"branch": 1, "at": "q = (1/17, 0, 0)", "equivalent_wavevectors": 6, "frequency_cm-1": 29, "speed_km_per_s": 3.8, "lifetime_ps": 50, "percent_of_heat": 2.9}, {"branch": 3, "at": "q = (0, 0, 1/5)", "equivalent_wavevectors": 2, "frequency_cm-1": 30, "speed_km_per_s": 6.1, "lifetime_ps": 85, "percent_of_heat": 2.8}, {"branch": 2, "at": "q = (1/17, 0, 1/5)", "equivalent_wavevectors": 12, "frequency_cm-1": 35, "speed_km_per_s": 3.9, "lifetime_ps": 23, "percent_of_heat": 2.2}, {"branch": 2, "at": "q = (1/17, 0, 0)", "equivalent_wavevectors": 6, "frequency_cm-1": 31, "speed_km_per_s": 4.2, "lifetime_ps": 24, "percent_of_heat": 1.6}, {"branch": 1, "at": "q = (1/17, 0, 2/5)", "equivalent_wavevectors": 12, "frequency_cm-1": 40, "speed_km_per_s": 3.3, "lifetime_ps": 29, "percent_of_heat": 1.6}], "heat_capacity_weighted_anharmonic_linewidth_percent_of_frequency": 1.6, "cubic_forces_at_classical_thermal_displacements_percent_of_harmonic": 18, "four_phonon_percent_of_heat_carrying_phonons_scattering": 9, "tunnelling_percent_of_conductivity": 2}, "ground_state": {"method": "r²SCAN", "program": "dft", "energy_above_hull_meV_per_atom": 0, "magnetic_order": "none"}, "notes_on_the_results": {"notes": ["The conductivity would be 11% higher without four-phonon scattering, and 3% lower in the relaxation-time approximation.", "Our own correction for the longest sound waves, which phono3py's mesh samples poorly, gives 12% of the conductivity.", "A separate calculation of its harmonic spectrum, by frozen waves, found no imaginary mode at its own wavevectors."]}, "run_times": {"this_property": ["Drawing of randomly displaced supercells: 1 s on 4 vCPUs (Intel Xeon).", "r²SCAN single point, 82 runs: from 11 s (24 atoms, 50 k-points) to 2.0 min (40 atoms, 105 k-points) on 16 vCPUs, summing to 46 min.", "phono3py and FourPhonon, phonon Boltzmann transport with three-phonon scattering and randomly sampled four-phonon processes, after a fit of force constants to given forces (8 atoms, 1,445 three-phonon q-points): 2.5 min on 16 vCPUs (AMD EPYC).", "Together these used 13 vCPU-hours."]}}